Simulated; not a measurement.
{"film": "amorphous In–Zn oxide (In:Zn = 1:1)", "defect": "an added water molecule", "series": "Water molecules in amorphous In–Zn oxide (In:Zn = 1:1), from site to site", "method": "Plane-wave PAW DFT in our DFT code, at the one k-point (¼, ¼, ¼) and at the film's own fixed lattice. r²SCAN found the structures, with the middle of a smooth cutoff at 330 eV in the searches and then at 540 eV. HSE06, DD-PBE0 and HISS are single points at those structures, at 510 eV. DD-PBE0 has 1/ε∞ = 0.248 of exact exchange, by the film's calculated ε∞, and HISS is a double range-separated hybrid. An even number of electrons was relaxed without spin, and then tested for a lower magnetic state in r²SCAN, but not in the hybrids. \"HSE06, relaxed\" is no single point, but has each structure converged again in HSE06. At each charge DFT relaxed starting structures about the site. Where a first round of those gave a form of the wanted sort, with an even number of electrons, a learned potential proposed more. The lowest form of that sort was taken, which needn't be the lowest in the cell. Where hops were searched, it then settled, step by step, into any lower minimum that it reaches with its charge kept, either over less than 0.2 eV or, if that minimum is no hop away, by a way no higher than its lowest hop. The film wasn't annealed about it. Only the neutral molecule was searched, whole or split into two hydroxyls. For those, each H in turn was also tried on every O within 6 Å of the chosen one, so they needn't be neighbours. The first starts lay within about 3.5 Å of the chosen O, and were followed wherever they relaxed to. No dispersion correction was added, which would lower a molecule's energy in the film. Its turning and rattling are treated as harmonic vibrations, which is crude in a wide void. A formation energy counts from the free molecule at rest. The edges are from a 2×2×2 mesh through Γ. Electrons that spread over more than a quarter of the atoms are the band's, and give no value. Atoms' charges and spins, lengths and harmonic wavenumbers are r²SCAN's, the last with all but the defect's own atoms held. A free energy adds the ideal gases, those atoms' modes and an O₂'s spin states, less the chosen O's three modes for each O of the film that those atoms include or replace, and no other change in the film's vibrations or edges. To see whether the glass itself had relaxed, each of r²SCAN's forms was undone and relaxed, which can miss a gain. A form one hop away wasn't, and may include one. It's the end of a hop that was recorded, and others may end lower. In, Ga and Zn count as bonded to O, F or N within 2.65, 2.35 and 2.5 Å, and to Cl within 0.35 more. Two anions are bonded within 2.1 Å, or 2.3 with Cl. A metal's count of O leaves out an added O₂. Its bond to O is broken or made if it passes that length by 0.15 Å on both sides. Coordinates are in Å from the middle of the defect's anions, or from the O that has most of a lone hole, as are a form's distances to the chosen site and to other forms. The film's change leaves out any atom that is added or taken out, with its bonds.", "film's_making": "The film is modelled by 7 cubic, periodic and stoichiometric cells of 162 atoms, with no surface and no hydrogen of their own. A learned potential cooled each from a melt, at 10 K/ps from 1,900 to 700 K, at no pressure. 5 more of this film's cells were dropped for beginning to crystallise. r²SCAN relaxed the cells to zero pressure, though a cube keeps a shear stress of about 1 GPa, and aged them: it put a vacancy (neutral, and +2) or a proton at each O, or a hydride beside each metal atom, relaxed, undid that and relaxed again, and kept any form that was over 0.04 eV lower with no O–O or metal–metal bond. A wider search can still find lower ones. A sputtered or ALD film isn't made so, and its structure may differ.", "known_errors": "At 30 sites of ten such defects in three compositions, r²SCAN's search was repeated with up to twice the starts and other random shakes. Of their 55 forms, 51 kept their energy within 0.05 eV. The other four differed by 0.3 to 0.5 eV (20 to 35% of r²SCAN's mean gap), two each way, so a search can miss a lower form. In cells four times as large, relaxed again in r²SCAN at the lower cutoff and with no new search, 55 formation energies moved by 0.13 eV, and 39 levels by 0.12 (root mean squares; both about 9% of that gap). Those of charged added O, of two holes and of two trapped electrons moved by up to 0.5. At the same structures, 16 r²SCAN levels differed in VASP by 0.04 eV, and 47 formation energies by 0.08 (root mean squares; 3 and 6% of that gap).", "lab_check": "No energy or level of this defect in an amorphous film was compared with a measurement, so those and their trends with composition are unchecked. In crystals, the enthalpies of making Zn(OH)₂, GaOOH and In(OH)₃ from their metals' oxides and water vapour were compared with measured ones, at 298 K and with r²SCAN's harmonic modes. HSE06's were 20% off (0.14 eV for each H₂O; a root mean square), within our bar of 0.2 eV, DD-PBE0's 19%, HISS's 18% and r²SCAN's 6%. HSE06's changes between metals were off by 97% of the measured changes (0.2 eV), which misses our bar of 50%, mostly as it binds GaOOH's water too weakly. The other hybrids' were about as far off, and r²SCAN's by 25%.", "cell": {"atoms": "In36 Zn36 O90", "side_Å": 12.82, "film's_density_g/cm³": 6.32}, "site": "cell 1, site 152, an O that was chosen beside its cell's widest void", "cell's_gap_eV": {"r²SCAN": 1.0, "HSE06": 2.09, "DD-PBE0": 2.76, "HISS": 2.97, "HSE06, relaxed": 2.17}, "charges": [{"charge": "0", "starting_structures": "183", "it_is": "two hydroxyls", "its_anions": [{"atom": "O", "its_metals_(and_how_many_O_each_has)": "In at 2.12 Å (5 O), Zn at 2.16 Å (5 O), Zn at 2.29 Å (5 O)", "Bader_charge_e": -1.28}, {"atom": "O", "its_metals_(and_how_many_O_each_has)": "Zn at 2.04 Å (4 O), In at 2.29 Å (6 O), In at 2.33 Å (5 O)", "Bader_charge_e": -1.25}], "hydrogen": [{"nearest_O_Å": 0.986, "next_O_Å": 1.76, "between_those_O_Å": 2.72, "nearest_O's_metals": "In at 2.12 Å (5 O), Zn at 2.16 Å (5 O), Zn at 2.29 Å (5 O)", "other_H_Å": 6.738, "Bader_charge_e": 0.58}, {"nearest_O_Å": 0.968, "next_O_Å": 2.33, "between_those_O_Å": 3.18, "nearest_O's_metals": "Zn at 2.04 Å (4 O), In at 2.29 Å (6 O), In at 2.33 Å (5 O)", "other_H_Å": 6.738, "Bader_charge_e": 0.57}], "from_the_chosen_site_Å": 3.85, "film's_change": {"furthest_move": "Zn by 1.05 Å", "move_over_0.5_Å": "1 Zn and 3 O", "bonds_broken": "1 In–O and 1 Zn–O", "bonds_made": "2 In–O and 1 Zn–O"}, "atoms_within_3.5_Å_xyz": "O -1.23 -0.28 0.44; In 0.38 -1.18 1.49; O -0.09 2.19 -0.23; Zn -1.71 -1.17 -1.19; Zn 0.18 1.31 -2.01; Zn 1.61 1.75 0.85; O 2.14 0.00 1.59; O 1.34 -2.32 -0.09; In -2.18 1.62 0.02; O -1.66 0.62 -2.22; H -0.21 0.97 2.71; O 1.63 0.17 -2.70; O 0.40 1.75 2.64; O -0.40 -1.75 -2.64; In 1.85 -1.79 -2.03; O -0.99 -0.56 3.11; Zn -2.61 -0.56 1.98; O -1.19 -2.94 1.14", "its_own_atoms'_wavenumbers_cm⁻¹": [3682, 3272, 1133, 913, 840, 650, 464, 404, 324, 318, 270, 261], "formation_energy_eV": {"r²SCAN": -0.94, "HSE06": -0.59, "DD-PBE0": -0.61, "HISS": -0.75, "HSE06, relaxed": -0.57}, "to_add_for_a_free_energy_eV": {"against": "0.01 bar of H₂O", "100 °C": 0.84}, "lowest_form_of_the_other_sort": {"it_is": "a whole molecule", "its_anions": [{"atom": "O", "its_metals_(and_how_many_O_each_has)": "In at 2.25 Å (6 O)", "Bader_charge_e": -1.28}], "hydrogen": [{"nearest_O_Å": 0.979, "next_O_Å": 1.91, "between_those_O_Å": 2.82, "nearest_O's_metals": "In at 2.25 Å (6 O)", "other_H_Å": 1.647, "Bader_charge_e": 0.62}, {"nearest_O_Å": 1.016, "next_O_Å": 1.56, "between_those_O_Å": 2.54, "nearest_O's_metals": "In at 2.25 Å (6 O)", "other_H_Å": 1.647, "Bader_charge_e": 0.63}], "from_the_chosen_site_Å": 2.52, "film's_change": {"furthest_move": "O by 0.36 Å"}, "its_own_atoms'_wavenumbers_cm⁻¹": [3448, 2727, 1540, 1053, 800, 739, 352, 298, 208], "formation_energy_eV": {"r²SCAN": -0.39, "HSE06": -0.06, "DD-PBE0": -0.08, "HISS": -0.18, "HSE06, relaxed": -0.05}, "to_add_for_a_free_energy_eV": {"against": "0.01 bar of H₂O", "100 °C": 0.84}}}], "two_hydroxyls_over_the_whole_molecule_eV": {"r²SCAN": -0.56, "HSE06": -0.53, "DD-PBE0": -0.53, "HISS": -0.56, "HSE06, relaxed": -0.52}, "notes": ["At charge 0, the film doesn't go back once the defect is undone, but in r²SCAN stays 0.11 eV over where it began."], "note_on_the_runs": "A run of rough relaxations has up to four, with the time of all and the steps of the longest.", "run_times": ["rough r²SCAN relaxations of a search, in our DFT code, 51 runs (162 to 165 atoms): 58 to 2,916 s each on 4 vCPUs (AMD EPYC, Intel Xeon).", "relaxations with a learned potential, and not DFT (165 atoms): 7 s on one shared H100.", "r²SCAN relaxation and single point, in our DFT code, 3 runs (162 to 165 atoms): 175 to 195 s each on 8 vCPUs (AMD EPYC).", "single points in HSE06, DD-PBE0, HISS, with the search for lower states, in our DFT code, 2 runs (165 atoms): 43 to 46 s each on one H100.", "HSE06 relaxation and single point, in our DFT code, 2 runs (165 atoms): 23 to 24 s each on one H100.", "r²SCAN force constants by finite differences, in our DFT code, 3 runs (162 to 165 atoms): 218 to 1,753 s each on 8 vCPUs (AMD EPYC, Intel Xeon).", "the molecule H₂O in each method, with its modes, in our DFT code (3 atoms): 346 s on 8 vCPUs (Intel Xeon).", "rough r²SCAN relaxations of a search, in our DFT code (162 atoms): 13 s on one H200.", "r²SCAN relaxation and single point, in our DFT code (162 atoms): 11 s on one H200.", "single points in HSE06, DD-PBE0, HISS, with the search for lower states, in our DFT code (162 atoms): 38 s on one H200.", "HSE06 relaxation and single point, in our DFT code (162 atoms): 19 s on one H200.", "single points in r²SCAN, HSE06, DD-PBE0, HISS, with the search for lower states, in our DFT code (162 atoms): 113 s on one H200.", "single points in HSE06, with the search for lower states, in our DFT code (162 atoms): 45 s on one H200."]}